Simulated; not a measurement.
{"formula": "Sr4SbPO", "space_group": "I4mm", "property": "piezoelectric response", "method": {"name": "r²SCAN+rVV10, from the Berry phases and stresses of strained cells, the Born charges and the vibrations at Γ, at 0 K, with the response to a field in r²SCAN", "program": "dft", "known_error": "In our tests of r²SCAN on three crystals like wurtzite, d₃₃ was 2 to 20% from the measured one, and a soft crystal's coefficients, or those whose electrons' and atoms' parts largely cancel, can be much further off."}, "notes": ["The coefficients are the independent ones of one domain, in Voigt's notation, with x along a and y in the plane of a and b. e is for a held strain, and d for a free crystal. Both change sign in the inverted crystal.", "The values leave out spin–orbit coupling.", "The remaining notes are on the crystal's structure and ground state.", "The gap in r²SCAN+rVV10 is typically 20 to 30% too narrow, by our tests.", "With spin–orbit coupling a gap in r²SCAN+rVV10 is usually too narrow, so it needn't be nearer the real one than the gap without."], "structure": {"cell": {"a": 4.847, "c": 16.954}, "sites": [["Sr", "2a", 0, 0, 0], ["Sr", "2a", 0, 0, 0.3536], ["Sr", "4b", 0, 0.5, 0.1599], ["Sb", "2a", 0, 0, 0.8045], ["P", "2a", 0, 0, 0.5336], ["O", "2a", 0, 0, 0.1452]], "relaxed_in": "r²SCAN+rVV10", "starting_structure": "a calculated one from the Open Quantum Materials Database"}, "values": {"largest_longitudinal_e_C_per_m2": 0.62, "largest_longitudinal_d_pC_per_N": 9.3, "largest_shear_d_pC_per_N": 9.6, "size_of_hydrostatic_d_pC_per_N": 4.1, "largest_longitudinal_g_mV_m_per_N": 72.0, "largest_thickness_coupling_k2_percent": 3.7, "largest_shear_thickness_coupling_k2_percent": 1.9, "largest_clamped_film_e31f_C_per_m2": 0.28, "largest_harvesting_figure_GPa": 0.62, "e_C_per_m2": {"e15": -0.07, "e31": -0.09, "e33": 0.62}, "d_pC_per_N": {"d15": -2.3, "d31": -2.6, "d33": 9.3}, "elastic_constants_GPa": {"C11": 98.8, "C12": 26.9, "C13": 25.6, "C33": 81.3, "C44": 29.0, "C66": 34.4}}, "ground_state": {"method": "r²SCAN+rVV10", "program": "dft", "energy_above_hull_meV_per_atom": 2, "magnetic_order": "none"}, "notes_on_the_results": {"notes": ["The longitudinal e is largest in size along c, at +0.62 C/m². Of that, −0.13 comes from the electrons with the atoms held, and +0.75 from the atoms' shifts.", "A plate's most nearly longitudinal thickness vibration has a coupling k² of up to 3.7%, with the plate's normal along c. Along it, the static permittivity with the cell held is 13.9, and the stiffness against stretching is 81 GPa. A shear thickness vibration's k² is up to 1.9%, with the normal along (x, y, z) = (0.52, 0.00, 0.85). Its motion is along (x, y, z) = (0.83, 0.00, −0.55), with an e of 0.30 C/m² in size and a stiffness at zero field of 31.4 GPa. The static permittivity along that normal is 16.5.", "In a film that its substrate holds in the plane, the transverse coefficient e₃₁,f, which is the charge on its faces for a stretch in the plane, is up to 0.28 C/m² in size, with the film's normal along c. With that normal, e₃₁,f is −0.28 C/m² for any stretch in the plane. Of the −0.28, +0.11 comes from the electrons with the atoms held, and −0.39 from the atoms' shifts. The harvesting figure e₃₁,f²/ε is up to 0.62 GPa, with the normal along c, where the film's relative permittivity is 14.4.", "In size, the largest longitudinal d is 9.3 pC/N, along c. The largest voltage coefficient g of a plate with electrodes on its faces, which is d over the free crystal's permittivity, both along its normal, is 72.0 mV m/N, along c. The largest shear coefficient of any cut is 9.6 pC/N in size, with the field along any direction 34° from c, and the shear in a plane that contains the field. The hydrostatic coefficient, which is the polarisation that an equal pressure on all sides gives, is 4.1 pC/N in size. For a field along the polar axis, in whichever sense gives the larger result, the least of the three principal strain coefficients is −2.6 pC/N."]}, "run_times": {"this_property": ["r²SCAN+rVV10 finite-difference Γ-point phonons with their ground state (7 atoms, 72 k-points): 35 s on 16 vCPUs (AMD EPYC).", "r²SCAN DFPT permittivity and Born charges with their ground state (7 atoms, 72 k-points, 576-point k-mesh for the density and further k-points of its own for the field's response): 2.8 min on 4 vCPUs (AMD EPYC).", "r²SCAN+rVV10 single point with Berry-phase polarisation, 3 runs (7 atoms, 7×7×7 k-mesh): 15 to 22 s each on 4 vCPUs (AMD EPYC), summing to 57 s.", "r²SCAN+rVV10 single point with Berry-phase polarisation, 2 runs (7 atoms, 7×7×7 k-mesh): 11 to 12 s each on 16 vCPUs (AMD EPYC).", "Together these used 30 vCPU-minutes."]}}